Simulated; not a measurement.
{"property": "capture of carriers at a defect's level", "host": "α-Al₂O₃", "formula": "Al2O3", "space_group": "R-3c", "defect": "an interstitial H next to an interstitial O", "symbol": "H_i–O_i", "level": "(-2/-3)", "series": ["Capture at the levels of H_i–O_i in α-Al₂O₃", "Capture at the (-2/-3) level of H_i in α-Al₂O₃, alone and with a neighbouring defect", "Capture at the (-2/-3) level of O_i in α-Al₂O₃, alone and with a neighbouring defect"], "method": "Every value is calculated by DFT, and not measured, in our plane-wave PAW DFT code. Each is under its method's name: the screened hybrid HSE06; DD-r²SCAN, which is r²SCAN with a share of 1/ε∞ = 0.322 of unscreened exact exchange; the middle-range hybrid HISS; or plain r²SCAN, whose gap is too narrow. The cell has 190 sites, on r²SCAN's lattice, with one mean-value k-point and smooth cutoffs centred on 510 eV (HSE06 and HISS) and 540 eV (DD-r²SCAN and r²SCAN). Each charge's start came from a search of many sites, shapes and spins in r²SCAN and HSE06, on an earlier build. HSE06 relaxed those starts. To find two states that a downhill path joins, one charge's structure is then given the other charge and relaxed. Each method relaxed both states at those spins, and followed each along the line through the minima, with closed shells kept unpolarised. Lower electronic states were searched for at both minima's structures, and not at the other points. The points take a looser SCF tolerance than the default, which moved a test's energy by under 0.2 meV. Where the carrier leaves its orbital on the defect, the difference of the two curves is extended as a straight line. Levels have Kumagai and Oba's correction (Phys. Rev. B 89, 195205), and count from that method's own band edges. The ions beyond the cell are added, as a second vibration that a point charge displaces, to the relaxation energies, Huang–Rhys factors, light, barriers and cross-sections. Cross-sections follow Alkauskas, Yan and Van de Walle (Phys. Rev. B 90, 075202), on each method's anharmonic curves. All take HSE06's electron–phonon coupling with the bands within 26 meV of the edge, uncorrected for the cell's charge, and a point charge's Sommerfeld factor at HSE06's harmonic mean mass. That analysis is by our own code. There is no spin–orbit coupling, dispersion term, vibrational entropy or narrowing of the gap by vibrations.", "lab_check": {"result": "This kind missed most of the marks that were set before it was compared with measurements. Only its levels passed. The figures are HSE06's, mostly for Si, Ge and GaN, and no gate oxide or silicon nitride was checked.", "levels": "Passed in HSE06 and DD-r²SCAN, and missed in the other two. 55 of 57 were found, and missed by 0.13 eV on average (10% of the gap), and by up to 0.67. DD-r²SCAN's missed by 0.13, HISS's by 0.18 and r²SCAN's by 0.28. Differences within a host missed by 0.14 eV, which is 90% of their mean size, though those over 0.2 eV had the right sign in 93% of pairs. The only three in oxides (Ga₂O₃ and ZnO) were all about 0.4 eV too shallow (34 to 71% of their depth). HSE06's gaps of GaN and AlN are 8% too narrow, and the other hybrids' 5 to 16% too wide. Oxides' gaps may be further off.", "relaxation_energies": "Missed. 20 were too large by 0.17 eV on average (53% of the measured mean), as an offset and not a factor, and the other hybrids' were larger still. In GaN about 0.07 eV of that comes from how the measured ones are defined. Changes within a host were good to 28%, and those over 0.1 eV had the right sign in 96% of pairs. Ten phonon energies were 37% too low, largely as they leave out the ions beyond the cell.", "light": "Missed. All 16 energies were too low, by 0.45 eV on average (17%; DD-r²SCAN's missed by 12% and HISS's by 11%) and by up to 1.3 in ZnO, though changes over 0.2 eV within a host all had the right sign. Ten widths in GaN were within 11% on average, but their order was unreliable.", "cross_sections": "Missed badly. 30 of 44 got a value. The 16 that release under three times their relaxation energy were off by a median factor of 10, and by up to 10⁵. The other 14 were off by a median factor of about 6,000, and by up to 10¹⁰ or more, nearly all too low, as were all 7 at attractive centres.", "barriers": "Missed. The cross-sections' own had a value for only 11, which missed by 0.02 eV on average, or as much as their size. Of the 16 classical barriers on the curves, 8 were under 0.1 eV, and the rest were 0.12 to 2.3 eV. So a high barrier or a small cross-section here doesn't show that the real capture is slow."}, "known_error": "A random sample, of 69 levels of 25 defects, was repeated in HSE06 in a cell about twice as large, at one k-point. In gaps over 2 eV the levels moved by 0.3% of the gap on average, the relaxation energies by 1.5% of their mean and the barriers by 5% of theirs. In narrower gaps those were 1.3%, 7% and 27%, the last mostly in a few cases. Cross-sections typically moved under twofold, but at worst by over 10⁵ (in Ge). By the later, fuller set of those repeats, about one in nine distances between the minima, and one in seven Huang–Rhys factors, moved by 10% or more. Searching 26 crossings in all coordinates changed their barriers by about 20% of their mean, and lowered 5 by over 0.1 eV. In a small cell, VASP's HSE06 repeated 172 sums of the two relaxation energies to 0.3% of their mean in the wider gaps, and to 0.5% in the narrower. In one more it ended in another electronic state, and was 55% higher. A barrier that rests on an extended curve is rough. Searching 61 defects again, with three times the random moves, found a lower state at 7 of their 183 stable charges (4%).", "definitions": "Q is the mass-weighted distance along the straight line from the higher charge's minimum (x = 0) to the lower's (x = 1). A charge's relaxation energy is its energy at the other's structure above its own minimum. Its phonon energy is from the cell's curvature along Q about that minimum, and its Huang–Rhys factor counts the phonons in its relaxation. A barrier on the curves is the least classical energy at which the two states meet, with the carrier at its band's edge. Tunnelling or a crossing off the line can make a real activation energy far lower, and a repulsive centre's field adds to it. Marcus's is (released − λ)²/4λ, for the mean relaxation energy λ, where the two are within twofold. A capture is inverted if it releases more than the final charge's relaxation energy. Light's energies are vertical ones, between the level and that band's edge. They're given where they lie in the gap and both charges keep the carrier on the defect, and don't show that it glows. A width is at half height, for a Gaussian. It takes one vibration along the line for all those in the cell, and so is narrower than they would give wherever soft and stiff ones both take part. A cross-section is for direct capture by many phonons alone, into one final structure, and is the coefficient over √(3kT/m), with the density-of-states mass. It leaves out capture through excited or hydrogen-like states, other vibrations, Auger capture and light, so a real one can be far larger. The carrier is taken to be in its band, though many oxides trap holes by themselves. A host's atom between the sites, with an empty site beside it, has sometimes just swung aside by about 1 Å, with its bonds whole. A small v is a vacancy.", "notes_with_values_in_HSE06_unless_they_name_another_method": ["Some of these results are doubtful; see the notes after them."], "band_gap_eV": {"HSE06": 8.11, "DD-r²SCAN": 10.15, "HISS": 9.45, "r²SCAN": 7.15}, "level_above_valence_band_eV": {"HSE06": 5.22, "DD-r²SCAN": 6.36, "HISS": 5.87, "r²SCAN": 4.48}, "distance_between_the_minima_u½Å": {"HSE06": 2.5, "DD-r²SCAN": 2.6, "HISS": 2.61, "r²SCAN": 2.49}, "longest_move_of_an_atom_Å": {"HSE06": 0.28, "DD-r²SCAN": 0.3, "HISS": 0.3, "r²SCAN": 0.28}, "part_of_each_relaxation_energy_from_ions_beyond_the_cell_eV": 0.39, "states": [{"charge": -2, "net_spin_μB": 1, "structure_in_HSE06": "One O lies between the sites, with 4 Al at 1.86 to 1.95 Å and 3 O at 2.15 to 2.28 Å. One H lies between the sites, with 2 Al at 1.91 to 1.97 Å and 6 O at 2.01 to 2.07 Å. One O lies between the sites, with 4 Al at 1.86 to 1.94 Å and 4 O at 2.15 to 2.42 Å. A 4-fold site of O is empty, 1.11 Å from the O, 4.17 Å from the H and 1.12 Å from the O.", "relaxation_energy_eV": {"HSE06": 2.41, "DD-r²SCAN": 2.67, "HISS": 2.68, "r²SCAN": 2.3}, "phonon_energy_meV": {"HSE06": 53, "DD-r²SCAN": 54, "HISS": 54, "r²SCAN": 53}, "Huang_Rhys_factor": {"HSE06": 41.0, "DD-r²SCAN": 45.0, "HISS": 46.0, "r²SCAN": 40.0}}, {"charge": -3, "net_spin_μB": 0, "structure_in_HSE06": "One O lies between the sites, with 4 Al at 1.86 to 1.96 Å and 3 O at 2.16 to 2.28 Å. One H lies between the sites, with 2 Al at 1.64 to 1.69 Å. One O lies between the sites, with 4 Al at 1.86 to 1.92 Å and 4 O at 2.16 to 2.41 Å. A 4-fold site of O is empty, 1.10 Å from the O, 4.11 Å from the H and 1.15 Å from the O.", "relaxation_energy_eV": {"HSE06": 2.39, "DD-r²SCAN": 2.58, "HISS": 2.61, "r²SCAN": 2.35}, "phonon_energy_meV": {"HSE06": 55, "DD-r²SCAN": 55, "HISS": 55, "r²SCAN": 54}, "Huang_Rhys_factor": {"HSE06": 40.0, "DD-r²SCAN": 44.0, "HISS": 44.0, "r²SCAN": 40.0}}], "electron_capture": {"reaction": "H_i–O_i(-2) + e⁻ → H_i–O_i(-3)", "centre": "repulsive", "energy_released_eV": {"HSE06": 2.9, "DD-r²SCAN": 3.79, "HISS": 3.57, "r²SCAN": 2.67}, "barrier_on_the_curves_eV": {"HSE06": 0.03, "r²SCAN": 0.01}, "Marcus's_barrier_eV": {"HSE06": 0.03, "DD-r²SCAN": 0.13, "HISS": 0.08, "r²SCAN": 0.01}, "emitted_light_eV": {"HSE06": 0.51, "DD-r²SCAN": 1.21, "HISS": 0.96, "r²SCAN": 0.32}, "its_width_at_0_K_eV": {"DD-r²SCAN": 0.89}, "absorbed_light_that_frees_the_carrier_eV": {"HSE06": 5.31, "DD-r²SCAN": 6.46, "HISS": 6.26, "r²SCAN": 4.97}, "doubts_on_the_cross_section": "With the coupling at H_i–O_i(-2) instead, HSE06 gives 7.8e-19 cm².", "direct_multiphonon_cross_section_at_300_K_cm²": {"HSE06": 8.5e-18, "DD-r²SCAN": 4.3e-19, "HISS": 1.8e-18, "r²SCAN": 1.3e-17}, "its_range_among_the_hybrids_in_decades": 1.3, "in_HSE06": {"coupling_eV_per_u½Å": 0.12, "coupling_taken_at": "H_i–O_i(-3)", "Sommerfeld_factor_at_300_K": 0.00023, "coefficient_at_300_K_cm³_per_s": 1.6e-10, "cross_section_cm²": {"150 K": 6.2e-19, "450 K": 2.9e-17}, "its_activation_energy_near_300_K_eV": 0.09}}, "hole_capture": {"reaction": "H_i–O_i(-3) + h⁺ → H_i–O_i(-2)", "centre": "attractive", "energy_released_eV": {"HSE06": 5.22, "DD-r²SCAN": 6.36, "HISS": 5.87, "r²SCAN": 4.48}, "barrier_rests_on_an_extended_curve_in": "HSE06, DD-r²SCAN, HISS and r²SCAN", "barrier_on_the_curves_eV": {"r²SCAN": "0.6 to 1.2, by where the extension begins"}, "Marcus's_barrier_eV": {"HSE06": 0.83, "DD-r²SCAN": 1.33, "HISS": 0.98, "r²SCAN": 0.5}, "emitted_light_eV": {"HSE06": 2.81, "DD-r²SCAN": 3.69, "HISS": 3.19, "r²SCAN": 2.18}, "its_width_at_0_K_eV": {"HSE06": 0.87, "DD-r²SCAN": 0.92, "HISS": 0.92, "r²SCAN": 0.8}, "absorbed_light_that_frees_the_carrier_eV": {"HSE06": 7.61, "DD-r²SCAN": 8.94, "HISS": 8.49, "r²SCAN": 6.83}, "doubts_on_the_cross_section": "An attractive centre often captures much faster through its hydrogen-like states.", "direct_multiphonon_cross_section_at_300_K_cm²": {"HSE06": 2.5e-23, "DD-r²SCAN": "under 1e-24", "HISS": 5.6e-24}, "in_HSE06": {"coupling_eV_per_u½Å": 0.0058, "coupling_taken_at": "H_i–O_i(-2)", "Sommerfeld_factor_at_300_K": 46.0, "coefficient_at_300_K_cm³_per_s": 2e-16, "cross_section_cm²": {"150 K": 1.1e-23, "450 K": 1.5e-22}, "its_activation_energy_near_300_K_eV": 0.08}}, "agreement_between_methods": {"the_level_lies": {"in the gap's upper half": "HSE06, DD-r²SCAN, HISS and r²SCAN"}, "the_lower_barrier_on_the_curves_is": {"the electron's": "HSE06, DD-r²SCAN and HISS"}, "the_electron's_capture_is": {"inverted": "HSE06, DD-r²SCAN, HISS and r²SCAN"}, "the_hole's_capture_is": {"inverted": "HSE06, DD-r²SCAN, HISS and r²SCAN"}, "range_of_λ_among_the_hybrids_as_percent_of_its_mean": 10}, "atoms_in_HSE06": {"orbital_that_takes_the_carrier": "By Löwdin's projections at x = 0.5 and one k-point, which can make like atoms differ, it has 50% on H1 (mostly s), 7% on O3 (mostly p), 7% on O5 (mostly p), 6% on O4 (mostly p), 5% on O6 (mostly p) and 5% on O7 (mostly p), and 1% on the half of the atoms that is furthest from the defect.", "bonds_and_near_distances_that_change_most_Å_from_-2_to_-3": ["Al8–H1 1.968 → 1.690", "Al5–H1 1.906 → 1.643", "Al5–O9 1.983 → 2.194", "Al8–O11 1.973 → 2.181", "Al8–O10 1.962 → 2.161", "Al5–O8 1.969 → 2.148"], "columns": "atom | place at x = 0, in Å from the defect's middle | move to x = 1, in Å | moments at x = 0 and 1, in μB | Bader charges likewise", "nearest_atoms": ["O1 | -1.31 0.50 1.20 | 0.01 0.00 -0.01 | 0.00 0.00 | -1.71 -1.72", "H1 | 2.41 -2.06 -0.80 | -0.04 0.06 0.00 | 0.41 0.00 | -0.08 -0.78", "O2 | -0.40 1.04 -0.68 | -0.03 0.02 -0.02 | 0.00 0.00 | -1.71 -1.72", "Al1 | -0.03 1.88 0.95 | 0.00 -0.01 -0.01 | 0.00 0.00 | 2.59 2.59", "Al2 | -2.23 0.61 -0.41 | -0.01 0.00 0.00 | 0.00 0.00 | 2.59 2.59", "Al3 | -0.04 -0.78 1.68 | 0.01 0.00 0.01 | 0.00 0.00 | 2.58 2.58", "Al4 | 0.07 -0.70 -1.14 | -0.02 0.01 0.02 | 0.01 0.00 | 2.58 2.58", "Al5 | 2.39 -2.10 1.11 | -0.01 0.03 -0.27 | 0.07 0.00 | 2.58 2.56", "Al6 | -0.04 1.84 -2.40 | 0.00 0.00 -0.01 | 0.00 0.00 | 2.59 2.59", "Al7 | -2.18 0.60 2.95 | 0.00 0.00 0.00 | 0.00 0.00 | 2.59 2.59", "Al8 | 2.43 -2.11 -2.76 | -0.01 0.03 0.28 | 0.05 0.00 | 2.58 2.57", "O3 | 3.26 -0.64 -1.94 | 0.08 0.10 -0.05 | 0.07 0.00 | -1.70 -1.73", "O4 | 4.10 -2.02 0.31 | 0.09 0.00 0.01 | 0.07 0.00 | -1.71 -1.73", "O5 | 1.41 -0.66 0.29 | -0.09 0.11 0.04 | 0.07 0.00 | -1.71 -1.74", "O6 | 0.73 -2.23 -1.94 | -0.11 -0.01 -0.02 | 0.06 0.00 | -1.72 -1.74", "O7 | 1.64 -3.62 0.30 | -0.04 -0.07 0.01 | 0.06 0.00 | -1.71 -1.73", "O8 | 0.94 -2.14 2.45 | -0.01 -0.01 -0.02 | 0.00 0.00 | -1.73 -1.73", "O9 | 3.13 -3.38 2.44 | 0.01 -0.01 -0.01 | 0.00 0.00 | -1.73 -1.72", "O10 | 3.88 -2.13 -4.08 | 0.01 0.01 0.01 | 0.00 0.00 | -1.73 -1.72", "O11 | 1.68 -3.38 -4.07 | 0.00 -0.02 0.01 | 0.00 0.00 | -1.73 -1.72"]}, "curves_in_HSE06": {"columns": "x | Q in u½Å | the cell's energy in eV above its own minimum, of H_i–O_i(-2) | of H_i–O_i(-3). Brackets mark a point that the curve leaves out, as one charge's electrons are changing their state there or before it, and a dash one that wasn't obtained.", "points": ["-1.07 | -2.67 | 2.608 | (7.016)", "-0.79 | -1.98 | 1.407 | (5.559)", "-0.52 | -1.31 | 0.606 | 4.256", "-0.26 | -0.65 | 0.145 | 3.048", "0.00 | 0.00 | 0.000 | 1.994", "0.25 | 0.63 | 0.132 | 1.153", "0.75 | 1.88 | 1.152 | 0.135", "1.00 | 2.50 | 2.015 | 0.000", "1.26 | 3.14 | 3.093 | 0.150", "1.51 | 3.77 | (4.027) | 0.614", "1.76 | 4.40 | – | 1.416", "2.01 | 5.04 | – | 2.622"]}, "host_crystal": {"primitive_cell_Å": ["-4.7596 0.0000 0.0000", "2.3798 -4.1219 0.0000", "-2.3798 1.3740 4.3321"], "supercell_matrix": [[-2, -3, -1], [0, 2, -1], [3, 0, -1]], "nearest_image_Å": 12.7, "means_over_directions_in_r²SCAN": {"optical_permittivity": 3.1, "static_permittivity": 10.1, "mean_longitudinal_optical_phonon_meV": 108}, "masses_of_one_band_and_valley_in_HSE06": {"electron": {"density_of_states": 0.38, "harmonic_mean": 0.38}, "hole": {"density_of_states": 2.1, "harmonic_mean": 0.9}}}, "notes_on_the_results": {"notes_with_values_in_HSE06_unless_they_name_another_method": ["H_i–O_i(-2) is never the lowest charge (a negative U), by at least 1.30 eV: -1 and -3 are equal at 6.52 eV from the valence band's edge.", "In the search for starts this pair at -3 lay above its separated parts at every Fermi level, so there it isn't bound, and would last only while they can't move.", "In r²SCAN the range of the hole's barrier includes an extension from a point at which two orbitals seem to mix, which tends to be too high."]}, "run_times": ["HSE06 relaxation and search for lower electronic states in our DFT code, 3 runs (192 atoms): 18 to 22 s each on one H100.", "HSE06 in our DFT code: both charges' relaxations, the points of both curves, and the searches for lower electronic states (192 atoms): 124 s on one H100.", "HSE06 relaxation of the perfect supercell, and band edges in the primitive cell, in our DFT code (190 atoms): 22 s on one H200.", "HSE06 electron–phonon couplings with the band edges in our DFT code (192 atoms): 112 s on one H100.", "DD-r²SCAN in our DFT code: both charges' relaxations, the points of both curves, and the searches for lower electronic states (192 atoms): 187 s on one H100.", "DD-r²SCAN relaxation of the perfect supercell, and band edges in the primitive cell, in our DFT code (190 atoms): 14 s on one H200.", "HISS in our DFT code: both charges' relaxations, the points of both curves, and the searches for lower electronic states (192 atoms): 191 s on one H100.", "HISS relaxation of the perfect supercell, and band edges in the primitive cell, in our DFT code (190 atoms): 28 s on one H200.", "r²SCAN in our DFT code: both charges' relaxations, the points of both curves, and the searches for lower electronic states (192 atoms): 596 s on 32 vCPUs (Intel Xeon 6975P-C).", "r²SCAN relaxation of the perfect supercell, and band edges in the primitive cell, in our DFT code (190 atoms): 12 s on 32 vCPUs (AMD EPYC)."]}